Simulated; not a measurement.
{"formula": "GeSeS", "space_group": "P2_1/c", "property": "Seebeck coefficient against doping and temperature", "of": {"carriers": "electrons"}, "method": {"name": "Boltzmann equation at a constant relaxation time, on r²SCAN's bands with spin–orbit coupling and without rVV10", "program": "The DFT code and BoltzTraP2 26.3.1", "known_error": "In our only tests with gaps over 1 eV in r²SCAN, on three oxides and TiCoSb, whose gaps reach 2.2 eV, it fell short of all 14 measured coefficients, typically by a third. Our checks add no k-points between the lines that a note describes, so a value can occasionally be off by several times what they show, above all where many bands cross near an edge, as in a supercell."}, "notes": ["Each mass is that of one parabolic band with as many electrons and the same conductivity or Seebeck coefficient.", "The values without an axis are for grains of all orientations side by side. In so low a symmetry the axes are the conductivity's principal ones, which are found anew at each doping and temperature.", "While one sign of carrier conducts, the coefficient depends on how the relaxation time changes with energy, and not on its length. The second set of values has scattering in proportion to the density of states, which in doped crystals missed measurements by more, nearly always falling short, and sometimes had the wrong sign.", "The highest power factor is sought among the dopings of 10¹⁷ to 10²¹ per cm³ that give the coefficient the carriers' own sign, and leave the Fermi level within 0.5 eV of the gap.", "Doping only moves the Fermi level in the static crystal's bands, which is crude at 10²¹ per cm³. Phonon drag and polarons are left out, and whether the crystal can be so doped or so heated isn't calculated.", "The remaining notes are on the crystal's structure and ground state.", "The gap in r²SCAN+rVV10 is typically 20 to 30% too narrow, by our tests."], "values": {"net_doping_per_cm3": [1e+18, 1e+19, 1e+20, 1e+21], "seebeck_coefficient_microvolt_per_K": {"300 K": [-503, -307, -131, -39], "600 K": [-598, -400, -212, -74], "900 K": [-656, -458, -265, -104]}, "seebeck_coefficient_with_scattering_by_density_of_states_microvolt_per_K": {"300 K": [-452, -257, -88, -13], "600 K": [-538, -341, -153, -27], "900 K": [-591, -393, -200, -47]}, "seebeck_coefficient_by_axis_microvolt_per_K": {"best conducting": {"300 K": [-504, -308, -133, -41], "600 K": [-601, -404, -215, -79], "900 K": [-661, -463, -270, -110]}, "second": {"300 K": [-505, -309, -134, -37], "600 K": [-601, -404, -214, -67], "900 K": [-655, -458, -264, -94]}, "third": {"300 K": [-499, -303, -125, -34], "600 K": [-587, -389, -200, -68], "900 K": [-644, -446, -253, -97]}}, "conductivity_over_relaxation_time_1e18_per_ohm_m_s": {"300 K": [0.042, 0.42, 4.0, 29], "600 K": [0.037, 0.37, 3.6, 27], "900 K": [0.033, 0.33, 3.2, 25]}, "conductivity_over_relaxation_time_by_axis_1e18_per_ohm_m_s": {"best conducting": {"300 K": [0.066, 0.65, 6.2, 47], "600 K": [0.059, 0.59, 5.7, 46], "900 K": [0.053, 0.53, 5.2, 43]}, "second": {"300 K": [0.031, 0.3, 2.9, 22], "600 K": [0.028, 0.28, 2.7, 21], "900 K": [0.025, 0.25, 2.4, 19]}, "third": {"300 K": [0.03, 0.3, 2.8, 16], "600 K": [0.025, 0.25, 2.4, 15], "900 K": [0.021, 0.21, 2.0, 14]}}, "undoped_seebeck_coefficient_microvolt_per_K": {"900 K": -528}, "undoped_seebeck_coefficient_with_scattering_by_density_of_states_microvolt_per_K": {"900 K": -914}, "undoped_seebeck_coefficient_by_axis_microvolt_per_K": {"best conducting": {"900 K": -954}, "second": {"900 K": -221}, "third": {"900 K": -163}}, "undoped_conductivity_over_relaxation_time_1e18_per_ohm_m_s": {"900 K": 5.3e-05}, "undoped_conductivity_over_relaxation_time_by_axis_1e18_per_ohm_m_s": {"best conducting": {"900 K": 7e-05}, "second": {"900 K": 4.7e-05}, "third": {"900 K": 4.2e-05}}, "undoped_carriers_of_each_sign_per_cm3": {"900 K": 1200000000000000.0}, "fermi_level_above_the_conduction_band_bottom_eV": {"300 K": [-0.09, -0.02, 0.06, 0.27], "600 K": [-0.23, -0.11, 0.02, 0.26], "900 K": [-0.4, -0.22, -0.03, 0.23]}, "conductivity_mass_in_electron_masses": {"300 K": [0.67, 0.67, 0.71, 0.98], "600 K": [0.75, 0.76, 0.79, 1.0], "900 K": [0.85, 0.86, 0.88, 1.1]}, "seebeck_mass_in_electron_masses": {"300 K": [1.1, 1.1, 1.1, 1.3], "600 K": [1.1, 1.1, 1.1, 1.3], "900 K": [1.2, 1.2, 1.2, 1.3]}, "highest_power_factor_over_relaxation_time_1e10_W_per_m_K2_s": {"300 K": 6.9, "600 K": 18, "900 K": 30}, "doping_at_that_power_factor_per_cm3": {"300 K": 9e+19, "600 K": 3e+20, "900 K": 5e+20}, "seebeck_coefficient_at_that_power_factor_microvolt_per_K": {"300 K": -139, "600 K": -139, "900 K": -151}, "gap_of_these_bands_eV": 1.96}, "structure": {"cell": {"a": 6.207, "b": 8.434, "c": 5.989, "beta": 99.86}, "sites": [["Ge", "4e", 0.1269, 0.1388, 0.1275], ["Se", "4e", 0.2529, 0.6076, 0.5073], ["S", "4e", 0.2533, 0.1385, 0.4985]], "relaxed_in": "r²SCAN+rVV10", "starting_structure": "a calculated one, made by putting other elements into a structure from the Materials Project or the Crystallography Open Database and relaxing it with the learned potential PET-OMat"}, "ground_state": {"method": "r²SCAN+rVV10", "program": "dft", "energy_above_hull_meV_per_atom": 7, "magnetic_order": "none"}, "notes_on_the_results": {"notes": ["The bands have a gap of 1.96 eV, against a gap of 1.98 eV without spin–orbit coupling.", "Within 0.3 eV of their bottom, the conduction bands have minima at a point near k = (0.43, 0, −0.33) (2 valleys). Here k is in the reciprocal axes of the conventional cell. Valleys with a barrier of under 15 meV between them count as one. Where two bands cross, the interpolation can make the crossing look like a valley.", "The sums count the calculated bands' states within 1.2 eV of the band edges, with BoltzTraP2's limit on the Fermi function's argument (fd._FD_XMAX) set to 60. For the second set, our script finds the mean squared velocity at each energy in bins of 0.005 meV, on up to eight randomly shifted k-meshes.", "BoltzTraP2 interpolated the bands from 948 k-points that symmetry leaves distinct, and misses further points near the edges by about 1 meV. The crystal's lattice planes lie up to 8.4 Å apart, so each k-point near a band edge was put on a line of 12 across the zone, at right angles to those planes. As a check, the sums were repeated with lines of half as many, and with a Fourier series that is smoother from one line to the next, each time with other random shifts. That changes the given tables of Seebeck coefficients and conductivities by 3% or less, with a coefficient's size taken as at least 86 μV/K and at most 500.", "The undoped values hang on the gap, and the coefficient above all on the assumption that electrons and holes have the same relaxation time. At 900 K they hold only for a perfect crystal, since a real one's defects can outnumber so few carriers. At 300 and 600 K so few carriers cross the gap that they aren't given."]}, "run_times": {"this_property": ["r²SCAN single point, 2 runs (12 atoms): 9 s (36 k-points) and 17 s (126 k-points) on 4 vCPUs (AMD EPYC).", "r²SCAN single point with band energies, 2 runs (12 atoms, 36 k-points): 8 s (bands at 56 k-points) and 12 s (bands at 95 k-points) on 16 vCPUs (AMD EPYC).", "r²SCAN single point with band energies, 2 runs (12 atoms, 36 k-points): 13 s (bands at 30 k-points) and 16 s (bands at 10 k-points) on 4 vCPUs (AMD EPYC).", "r²SCAN+SOC single point with band energies, 6 runs (12 atoms, 36 k-points): from 25 s (bands at 44 k-points) to 2.3 min (bands at 205 k-points) on 16 vCPUs, summing to 8.8 min.", "BoltzTraP2, band interpolation and Boltzmann transport, 3 runs (12 atoms, 11 bands): from 17 s to 22 s (both of those: 948 irreducible k-points) on 4 vCPUs (AMD EPYC), summing to 58 s.", "BoltzTraP2, band interpolation and search for valleys (12 atoms, 11 bands, 338 irreducible k-points): 4 s on 4 vCPUs (Intel Xeon).", "Together these used 2.6 vCPU-hours."]}}